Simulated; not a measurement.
{"formula": "Ti2VO2(PO4)2", "space_group": "P2_1/c", "property": "electric field gradients and quadrupole couplings", "method": {"name": "r²SCAN+U (U = 1.4 eV on Ti and 1 eV on V)", "program": "dft", "known_error": "In our tests on 74 crystals, none a known magnet or with a U, 83 quadrupole couplings lay typically 10% from the measured ones, but small ones can be far off, and in four salts with nearly degenerate d orbitals Fe's Mössbauer splittings were mostly 1.6 to 3 times too large."}, "notes": ["The gradients are for atoms at rest. Vzz is the tensor's principal value of largest size. A coupling is the size of eQVzz/h, for the isotope's tabulated quadrupole moment Q (Stone, IAEA, INDC(NDS)-0833, 2021). A site's number counts its element's sites in the structure's order.", "The gradients are those of the magnetic state, whose order, uneven filling of the orbitals or slight distortion can give a site a gradient or an asymmetry that the structure's symmetry forbids. Where it makes a site's atoms differ, the largest is given. An NQR line leaves out the hyperfine field of that order, which would split it.", "The remaining notes are on the crystal's structure and ground state.", "In our tests on oxides, the gap in r²SCAN with a U missed measured ones by 0.5 eV on average, and was about as often too wide as too narrow.", "r²SCAN+U can choose the wrong magnetic order, or give one to a crystal that really has none."], "caution": "The crystal's structure or ground state is in some doubt; see the notes after the results.", "structure": {"cell": {"a": 7.377, "b": 7.442, "c": 7.334, "beta": 119.29}, "sites": [["Ti", "4e", 0.2658, 0.2239, 0.7901], ["V", "2a", 0, 0, 0], ["P", "4e", 0.2476, 0.6221, 0.9982], ["O", "4e", 0.0589, 0.7482, 0.909], ["O", "4e", 0.2224, 0.0041, 0.3201], ["O", "4e", 0.2309, 0.1621, 1.0026], ["O", "4e", 0.2598, 0.5101, 0.1786], ["O", "4e", 0.4419, 0.7374, 0.0744]], "relaxed_in": "r²SCAN+U (U = 1.4 eV on Ti and 1 eV on V)", "starting_structure": "a guess, made by putting other elements into another crystal's structure, and relaxing or resizing it with learned potentials"}, "values": {"sites": {"Ti": {"Vzz_1e21_V_per_m2": -5.26, "asymmetry": 0.32, "isotope": "49Ti", "quadrupole_coupling_size_MHz": 31.4, "highest_NQR_line_MHz": 6.66}, "V": {"Vzz_1e21_V_per_m2": -1.59, "asymmetry": 0.48, "Vzz_axis": "at 14° to its shortest bond (to O)", "isotope": "51V", "quadrupole_coupling_size_MHz": 2.0, "highest_NQR_line_MHz": 0.419}, "P": {"Vzz_1e21_V_per_m2": 0.85, "asymmetry": 0.32}, "O1": {"Vzz_1e21_V_per_m2": 9.77, "asymmetry": 0.5, "isotope": "17O", "quadrupole_coupling_size_MHz": 6.04, "highest_NQR_line_MHz": 1.74}, "O2": {"Vzz_1e21_V_per_m2": 9.55, "asymmetry": 0.44, "isotope": "17O", "quadrupole_coupling_size_MHz": 5.91, "highest_NQR_line_MHz": 1.71}, "O3": {"Vzz_1e21_V_per_m2": -1.67, "asymmetry": 0.47, "isotope": "17O", "quadrupole_coupling_size_MHz": 1.03, "highest_NQR_line_MHz": 0.297}, "O4": {"Vzz_1e21_V_per_m2": 9.39, "asymmetry": 0.03, "isotope": "17O", "quadrupole_coupling_size_MHz": 5.81, "highest_NQR_line_MHz": 1.74}, "O5": {"Vzz_1e21_V_per_m2": 9.75, "asymmetry": 0.14, "isotope": "17O", "quadrupole_coupling_size_MHz": 6.04, "highest_NQR_line_MHz": 1.8}}}, "ground_state": {"method": "r²SCAN+U", "program": "dft", "energy_above_hull_meV_per_atom": 0, "magnetic_order": "antiferromagnetic", "kind_of_order_is_decided_in_this_method": false}, "notes_on_the_results": {"notes": ["By Löwdin's projections, V's d orbitals hold 3.49 electrons, and dxy + dx²−y² − (dxz + dyz)/2 − dz² is +0.08, with z along the axis of Vzz. These counts move charge from anions to cations, so they compare only between sites with like neighbours, and to about 0.03 electron. A positive imbalance makes Vzz more positive, but uneven p orbitals, which aren't counted, often outweigh it.", "The remaining notes are on the crystal's structure and ground state.", "The magnetic order is undecided, since the lowest states are too close to rank with confidence.", "The gap depends on the order: in r²SCAN+U and on the same k-points, another state, with a net moment of 3.0 μB per formula unit, has a gap that is 0.06 eV narrower."]}, "run_times": {"this_property": ["r²SCAN+U single point with electric field gradients (30 atoms, 5×5×5 k-mesh, spin-polarised): 63 s on 16 vCPUs (AMD EPYC).", "r²SCAN+U single point (30 atoms, 5×5×5 k-mesh, spin-polarised): 2.1 min on 16 vCPUs (AMD EPYC).", "Together these used 51 vCPU-minutes."]}}